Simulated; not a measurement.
{"material": "amorphous Ge₃₁Sb₁₆As₁₁Se₄₂", "nominal_atomic_percent": {"As": 11.0, "Ge": 31.0, "Sb": 16.0, "Se": 42.0}, "how_its_cells_were_made": "A learned potential (a NEP) cooled 6 melts of about 100 atoms (starting temperature 1200 K) at 0.7 K/ps, under 0.3 GPa, and another, PET-MAD, annealed them. VASP, in r²SCAN+rVV10 without spin, then relaxed each glass's atoms and volume at 0 K. The melts were cooled under a load, which was chosen to bring six trial glasses near their measured densities. So fast a quench leaves more disorder than a real glass has, and the composition may really crystallise or unmix.", "cell": "Number 6 of 6. One cell's values scatter about the glass's.", "atoms_in_the_cell": {"As": 11, "Ge": 32, "Sb": 17, "Se": 43}, "structure": {"method": "A learned potential's quench, last relaxed in r²SCAN+rVV10 by our DFT code.", "cubic_cell_side_angstrom": 14.211, "positions_angstrom": {"As": [[9.51, 9.71, 5.27], [8.8, 13.18, 13.61], [9.42, 9.29, 13.25], [5.04, 1.31, 4.81], [2.21, 4.83, 12.44], [11.67, 10.27, 13.71], [10.06, 13.04, 8.98], [8.58, 3.37, 5.78], [10.88, 11.12, 10.33], [1.25, 3.84, 9.16], [12.62, 3.67, 12.31]], "Ge": [[9.79, 9.89, 2.84], [10.84, 12.39, 0.52], [1.79, 0.06, 8.13], [2.53, 5.93, 0.41], [3.85, 11.14, 8.94], [13.13, 3.68, 9.92], [9.34, 8.09, 11.03], [0.92, 2.85, 1.36], [11.82, 9.05, 1.67], [14.11, 12.58, 8.67], [3.45, 12.37, 13.76], [11.89, 12.64, 7.38], [2.69, 11.89, 1.94], [7.53, 1.33, 4.91], [4.59, 3.18, 6.44], [6.71, 4.78, 6.84], [5.84, 5.55, 13.5], [14.16, 9.17, 2.8], [0.82, 3.19, 6.79], [4.55, 4.0, 12.04], [4.95, 2.77, 2.76], [6.2, 13.22, 6.85], [6.18, 13.34, 10.33], [11.61, 1.93, 6.92], [3.29, 0.66, 13.54], [3.01, 1.58, 1.63], [1.24, 9.57, 13.53], [8.62, 4.95, 11.71], [7.05, 11.87, 0.65], [4.52, 13.01, 5.0], [0.58, 2.95, 13.14], [11.57, 0.07, 10.53]], "Sb": [[1.21, 6.43, 8.51], [2.16, 7.27, 11.14], [6.81, 1.5, 1.13], [3.18, 6.99, 4.68], [11.3, 5.23, 8.66], [7.07, 6.75, 10.33], [7.35, 9.4, 1.78], [12.9, 1.5, 2.26], [11.95, 10.13, 6.39], [10.78, 1.67, 12.64], [6.41, 8.35, 6.31], [3.93, 2.08, 8.84], [10.41, 7.19, 5.5], [8.57, 11.31, 11.73], [1.51, 9.88, 6.08], [5.89, 10.31, 4.17], [11.8, 5.49, 2.67]], "Se": [[6.4, 11.43, 8.48], [8.7, 1.57, 2.86], [0.62, 7.44, 5.37], [5.01, 4.5, 9.78], [4.69, 5.5, 1.36], [14.14, 8.11, 12.14], [11.73, 0.01, 5.56], [1.43, 1.06, 12.06], [3.89, 7.92, 7.05], [6.29, 6.25, 4.8], [0.95, 1.0, 6.01], [9.49, 2.46, 7.81], [10.37, 12.24, 2.84], [8.09, 5.01, 14.05], [3.49, 9.48, 3.58], [0.93, 5.19, 2.01], [8.87, 2.73, 11.01], [5.74, 7.64, 12.38], [2.55, 4.22, 5.5], [6.33, 0.96, 8.42], [12.65, 14.09, 0.17], [9.36, 6.16, 3.37], [2.89, 12.44, 6.86], [3.74, 13.2, 10.3], [11.73, 6.93, 0.56], [5.16, 1.71, 12.4], [12.94, 7.21, 8.73], [10.76, 6.1, 11.29], [2.21, 11.14, 12.06], [5.52, 11.39, 13.05], [5.79, 13.44, 1.95], [8.81, 6.51, 7.43], [1.72, 14.06, 2.69], [8.33, 13.48, 5.86], [12.9, 1.44, 8.96], [2.93, 8.26, 0.39], [11.26, 3.35, 1.3], [13.68, 11.02, 4.55], [0.42, 10.22, 8.56], [12.73, 3.91, 6.11], [13.45, 12.87, 11.01], [9.81, 9.37, 9.03], [0.39, 11.03, 1.06]]}}, "density": {"method": "The volume that VASP's r²SCAN+rVV10 gave after the learned potential's quench.", "known_error": "It was about 4% under the measured density in 32 chalcogenide glasses and films.", "g_per_cm3": 4.98}, "thermal_conductivity": {"method": "Calculated by the harmonic theory of Allen and Feldman, in r²SCAN+rVV10 without spin, by our plane-wave PAW DFT code. That relaxed the cell's atoms again at its volume, to 0.003 eV/Å, and found its force constants by perturbation theory, at 300 eV and Γ. They were interpolated to 4×4×4 wavevectors, with the long-ranged forces of the Born charges. A mode's diffusivity sums its couplings to the others by the heat flux, and we gave that sum's delta function a Gaussian's standard deviation of 0.39 meV, which is four spacings of the lower half of the modes. The modes have Bose–Einstein statistics, and the structure is frozen at every temperature. Anharmonicity, the long free paths of sound waves, any electrons' heat and a film's interfaces are left out.", "known_error": "It usually reads low, and it failed its check on changes. For about 35 chalcogenide glasses and films at room temperature, it gave a median of about 0.75 of the measured value, and 0.6 to 1.15 for eight in ten. Most bulk selenides read about 0.7, as did Ge₂Sb₂Te₅, the best-measured film, while one laboratory's films and two Te-rich glasses mostly read high. It followed the changes among bulk Ge–Ga–Se glasses, but among like tellurides it did worse than assuming none. Other temperatures are unchecked, and many such glasses soften or crystallise below 600 K.", "at_300_k_w_per_m_k": 0.18, "along_x_y_and_z_at_300_k_w_per_m_k": [0.181, 0.206, 0.153], "by_temperature_w_per_m_k": {"100 K": 0.163, "150 K": 0.173, "200 K": 0.177, "250 K": 0.179, "300 K": 0.18, "400 K": 0.181, "500 K": 0.181, "600 K": 0.182}}, "dielectric_response": {"method": "Perturbation theory in r²SCAN+rVV10 by our DFT code, on one shifted k-point, with the ions' part from the harmonic modes at Γ. One soft mode can dominate that part in a cell.", "known_error": "These weren't checked against measurements, and defect levels in a quenched cell's gap can inflate them. In 99 chalcogenide cells the electronic constant was a median 6% above that of a method in VASP, and the static one 9%. In this cell, the program warned that the k-points may be too few for this response.", "electronic_dielectric_constant": 13.3, "static_dielectric_constant": 22.8, "mean_born_charges_e": {"As": -0.82, "Ge": 1.67, "Sb": 2.28, "Se": -1.94}}, "run_times": ["r²SCAN+rVV10 relaxation, perturbation theory with a field and Allen–Feldman sums in our DFT code (103 atoms): 1,223 s on 16 vCPUs (AMD EPYC)."]}